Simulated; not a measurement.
{"formula": "Ca3GaN3", "space_group": "P2_1/c", "property": "relaxed structure and formation energy", "method": {"name": "r²SCAN", "program": "dft", "known_error": "On compounds other than oxides and halides in our tests, it missed measured formation enthalpies by 0.06 eV per atom and volumes by 1.6% on average. Its competing phases and elements may have used any of our builds. Put on one zero, their energies agreed within 0.13 meV per atom in nine of ten, but about one magnetic run in fifty ended in another state."}, "notes": ["A learned potential took the relaxation's first steps, and DFT finished it. No distortion of lower symmetry was looked for, except any that an order of spins or orbitals brings, so the crystal may be unstable against one.", "The hull is built from a list of measured and predicted phases of these elements, in the same method. Most of those were relaxed by a learned potential and then loosely by DFT, which in a few left the potential's cell as it was.", "A label such as Ca1 counts that element's sites, in the structure's order.", "The formation energy is relative to fcc Ca, α-Ga and N₂ molecules.", "The gap in r²SCAN is typically 20 to 30% too narrow, by our tests."], "values": {"formation_energy_eV_per_atom": -0.948, "energy_above_hull_meV_per_atom": 16, "cohesive_energy_eV_per_atom": 4.3, "band_gap_eV": 2.78, "gap_is_direct": false, "least_direct_gap_eV": 2.8, "density_g_per_cm3": 3.71, "volume_Å3_per_atom": 14.83, "magnetic_order": "none", "dimensions_of_bonding": 3, "is_polar": false, "nearest_neighbours_Å": {"Ga–N": 1.94, "Ca–N": 2.28}, "neighbours": {"Ca1": "5 N at 2.34 to 2.89 Å [distorted CaN₅ square pyramid; 1 more N at 3.32 Å]", "Ca2": "5 N (4 at 2.28 to 2.49 and 1 at 2.87 Å) and 1 Ga at 2.86 Å", "Ca3": "6 N at 2.39 to 3.02 Å [CaN₆ octahedron, uneven bonds, angles 69 to 108°]", "Ga": "4 N at 1.94 to 2.04 Å [GaN₄, with angles of 93 to 125°]", "N1": "2 Ga at 2.00 and 2.04 Å (87° apart) and 4 Ca at 2.34 to 2.67 Å", "N2 and N3": "1 Ga at 1.94 to 1.95 Å and 6 Ca at 2.28 to 3.02 Å"}, "shortest_distances_of_other_pairs_Å": {"Ga–Ga": 2.77, "Ca–Ca": 3.04}, "lowest_mixture_of_other_formulas": [{"formula": "Ca6GaN5", "space_group": "P6_3/mcm", "share_of_atoms": 0.571, "formation_energy_eV_per_atom": -0.975, "structure_is_from": "the Materials Project"}, {"formula": "Ca3Ga2N4", "space_group": "C2/c", "share_of_atoms": 0.429, "formation_energy_eV_per_atom": -0.932, "structure_is_from": "the Materials Project"}], "energy_above_that_mixture_meV_per_atom": 8}, "structure": {"cell": {"a": 6.94, "b": 6.09, "c": 9.843, "beta": 93.51}, "sites": [["Ca", "4e", 0.0846, 0.1511, 0.149], ["Ca", "4e", 0.3482, 0.7281, 0.8044], ["Ca", "4e", 0.3803, 0.2192, 0.9267], ["Ga", "4e", 0.1639, 0.5987, 0.0594], ["N", "4e", 0.1031, 0.0334, 0.3754], ["N", "4e", 0.2639, 0.6096, 0.5249], ["N", "4e", 0.3543, 0.0711, 0.6695]], "relaxed_in": "r²SCAN", "before_relaxation": {"source": "a guess, made by putting other elements into another crystal's structure, and relaxing or resizing it with learned potentials", "space_group": "P2_1/c", "cell": {"a": 6.932, "b": 6.106, "c": 9.832, "beta": 93.69}, "sites": [["Ca", "4e", 0.0833, 0.1507, 0.149], ["Ca", "4e", 0.3489, 0.7266, 0.8042], ["Ca", "4e", 0.3777, 0.2163, 0.9254], ["Ga", "4e", 0.1637, 0.5976, 0.0604], ["N", "4e", 0.1032, 0.0338, 0.3755], ["N", "4e", 0.2646, 0.6114, 0.5266], ["N", "4e", 0.3522, 0.0713, 0.6727]]}}, "notes_on_the_results": {"notes": ["Through its 5 N, Ca1 shares edges with 5 Ca and 2 Ga, and corners with 11 Ca (Ca–N–Ca 97 to 157°) and 3 Ga. Through its 5 N, Ca2 shares a face with 1 Ca, edges with 5 Ca and 2 Ga, and corners with 10 Ca (Ca–N–Ca 110 to 150°) and 2 Ga. Through its 6 N, Ca3 shares a face with 1 Ca, edges with 7 Ca and 2 Ga, and corners with 11 Ca (Ca–N–Ca 97 to 157°) and 3 Ga. Through its 4 N, Ga shares edges with 6 Ca and 1 Ga, and corners with 8 Ca.", "The crystal lies 16 meV per atom above another structure of this formula, one from the Materials Project in space group P6_3/m. That structure has a formation energy of −0.964 eV per atom and 16.0 Å³ per atom, and is listed with 14 atoms in its primitive cell. On its own mesh of k-points, that structure's gap is 1.3 eV in r²SCAN.", "The relaxed crystal is itself among the listed phases, one built by analogy with a form of Ca₃AlN₃.", "No moments survive from a start with parallel spins.", "The band gap is indirect, from a point near k = (0.5, 0.27, −0.01) to Γ. The least direct gap lies at Γ. Here k is in the reciprocal axes of the conventional cell."]}, "run_times": {"relaxation_and_ground_state": ["The learned potential PET-MAD, first guess at the structure, which DFT may not use (28 atoms): 18 s on 4 vCPUs (Intel Xeon).", "r²SCAN single point, 2 runs (28 atoms): 9 s (24 k-points, spin-polarised) and 13 s (90 k-points) on 16 vCPUs (AMD EPYC).", "r²SCAN relaxation (28 atoms, 24 k-points, 4 steps): 7 s on 16 vCPUs (AMD EPYC).", "r²SCAN single point with band energies, 3 runs (28 atoms, 24 k-points): from 9 s (bands at 17 k-points) to 21 s (bands at 66 k-points) on 16 vCPUs (AMD EPYC), summing to 42 s.", "Together these used 20 vCPU-minutes."]}}